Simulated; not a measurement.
{"formula": "PtGeTe", "space_group": "Pmn2_1", "property": "Bader charges", "method": {"name": "r²SCAN, with Bader's analysis of the density", "program": "our DFT code", "known_error": "In our tests on over 100 crystals, our DFT code's and VASP's mean charges of an element differed by 0.01 e in the median, and by about 0.3 e at most, in perchlorates, where our DFT code's match a calculation with all the electrons."}, "notes": ["A Bader charge is not an oxidation state: in a salt it's usually smaller, and in an alloy it also counts how the atoms share the space.", "Our own script averages the atoms' charges, and gives any maximum of the density on a bond between two like atoms of a non-metal or metalloid to those atoms.", "Electrons between the atoms, as in an electride, count as an atom's unless the density has a maximum there.", "The values leave out spin–orbit coupling."], "values": {"mean_charges_e": {"Pt": -0.67, "Ge": 0.59, "Te": 0.08}, "mean_basin_volumes_Å3": {"Pt": 21.9, "Ge": 17.0, "Te": 26.0}}, "structure": {"cell": {"a": 3.958, "b": 5.205, "c": 6.297}, "sites": [["Pt", "2a", 0, 0.2257, 0], ["Ge", "2a", 0, 0.0303, 0.3623], ["Te", "2a", 0, 0.4487, 0.6171]], "relaxed_in": "r²SCAN", "starting_structure": "a calculated one from the Alexandria database"}, "ground_state": {"method": "r²SCAN", "program": "our DFT code", "energy_above_hull_meV_per_atom": 45, "magnetic_order": "none"}, "notes_on_the_results": {"notes": ["The remaining notes are on the crystal's structure and ground state.", "The crystal lies 45 meV per atom above another structure of this formula, one built by analogy with a form of PtSiTe, in space group Pbca."]}, "run_times": {"this_property": ["Our DFT code, r²SCAN single point with Bader charges (6 atoms, 672 k-points): 43 s on 4 vCPUs (Intel Xeon)."]}}